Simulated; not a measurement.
{"material": "Pm-3m LaB₆(111) on Pnma ZrPtGe(101)", "family": "joints between two conductors", "design": {"substrate": "ZrPtGe", "film": "LaB6", "fit": 1}, "method": "One abrupt interface between two stoichiometric slabs in vacuum, at 0 K, with the film strained to the substrate. Indices are on the axes of each space group's standard setting. Each crystal was relaxed beforehand in r²SCAN+rVV10 in VASP. The learned potential PET-MAD ranked its faces and endings, and with D3 chose the arrangement, and but for magnetic metals and some other magnets set the film's thinning and inner displacements and each slab's far face, which DFT holds as they are. r²SCAN+rVV10 in our DFT code (PAW, 480 eV, dipole correction) relaxed up to 6 Å on each side of the interface, and the same atoms of each slab alone, for up to three pairs of endings. The values are those of the pair with the highest work of separation less the cost of its two cuts, which is the potential's less what the bare slabs gain in DFT.", "check_against_measurements": {"summary": "The works were compared with published values for 30 pairs. The 6 pairs of solid elements, whose values rest on estimated surface energies, were 0.27 J/m² off (root mean square), but the 24 of a metal on a carbide, nitride or boride, mostly measured as liquid drops and then raised by 28% (the median by which the solid metals' calculated surface energies exceed their liquids' measured surface tensions), were 1.3 J/m² too high on average, and their differences hardly beat predicting none (1.15 against 1.26 J/m²). The work functions of 41 faces, nearly all of elements, were 0.31 eV off, and 0.11 eV too low on average. Works between other compounds, and the distance, are unchecked. About a fifth of the library was added after this comparison: most of its magnets, ordered alloys and semimetals, every crystal of over 24 atoms, and those with Pr, Nd or a noble gas.", "properties": {"work of separation": {"bar": "missed, with an error in a change of 1.18 J/m², against a bar of 0.45 and 1.44 for predicting no change", "least_change_taken_as_resolved": "1.45 J/m²"}, "contact potential": {"bar": "missed, with an error in a change of 0.41 eV, against a bar of 0.30 and 0.82 for predicting no change", "least_change_taken_as_resolved": "0.45 eV"}}}, "warnings": ["Nothing tests how far the two crystals would react in time, or whether this interface could be grown. Other faces, endings or oxygen contents can give very different values."], "caution": "Some of these results are doubtful; see the notes after them.", "substrate": {"formula": "ZrPtGe", "space_group": "Pnma", "lattice_lengths_A": [6.677, 3.977, 7.685], "face": "(101)", "cells_in_the_ending": 1, "outer_planes_before_relaxing": "PtGe, Pt at 0.6 Å, Zr₂ at 1.2 Å, Ge at 1.4 Å", "on_the_relaxed_bare_face": "each element's outermost atom lies at a depth of 0.0 Å for Ge, 0.5 Å for Pt and 0.8 Å for Zr", "bare_work_function_eV": 4.54}, "film": {"formula": "LaB6", "space_group": "Pm-3m", "lattice_lengths_A": [4.148, 4.148, 4.148], "face": "(111)", "cells_in_the_ending": 1, "outer_planes_before_relaxing": "B₃, La at 0.5 Å, B₃ at 1.0 Å, B₃ at 2.4 Å", "on_the_relaxed_bare_face": "each element's outermost atom lies at a depth of 0.0 Å for B and 0.4 Å for La", "note": "The lattice lengths are the unstrained crystal's, and the bare levels the strained film's.", "bare_work_function_eV": 3.84}, "fit": "4 cells of LaB₆(111) on 3 of ZrPtGe(101), with [1-21] along [10-1], in 121.5 Å² and 248 atoms; the film is strained by +1.7% and +0.2% in the plane and −0.6% along its normal", "values": {"work_of_separation_J_per_m2": 2.26, "shortest_distance_across_A": 2.11, "contact_potential_eV": -0.7}, "standard_errors": {"work_of_separation_J_per_m2": 0.04, "contact_potential_eV": 0.31, "shortest_distance_across_A": 0.01}, "definitions": {"work_of_separation_J_per_m2": "The energy to part the interface into two relaxed slabs, with the film still strained.", "shortest_distance_across_A": "The shortest distance between an atom of the substrate and one of the film.", "contact_potential_eV": "The film's work function less the substrate's, on the bare faces that join.", "standard_errors": "Rough allowances for tied endings, a field in a slab, charge in r²SCAN's bands or a semimetal's gap on the k-mesh. They aren't statistical, and leave out the method's own error."}, "search": ["the learned potential PET-MAD, with D3's dispersion, relaxed 48 placings of 3 pairs of endings, and has a work of separation of 2.30 J/m² for this one", "ZrPtGe ends, before relaxing and in one cell of its face, in PtGe, Pt at 0.6 Å, Zr₂ at 1.2 Å, Ge at 1.4 Å", "LaB₆ ends, before relaxing and in one cell of its face, in B₃, La at 0.5 Å, B₃ at 1.0 Å, B₃ at 2.4 Å"], "other_endings": ["in the same DFT with ZrPtGe ending in ZrGe, Zr at 0.4 Å, Pt at 0.8 Å, PtGe at 1.3 Å, which ranks 0.00 J/m² behind: contact potential −0.08 eV and work of separation 2.17 J/m², with a bare work function of 3.93 eV for ZrPtGe and B–Ge nearest across (its joined cell's furthest atom, of Zr, moved 0.72 Å)", "in the same DFT with ZrPtGe ending in Ge, Pt at 0.4 Å, Zr₂ at 1.0 Å, Ge at 1.2 Å, which ranks 0.37 J/m² behind: contact potential −0.46 eV and work of separation 1.98 J/m², with a bare work function of 4.31 eV for ZrPtGe and B–Ge nearest across (its joined cell's furthest atom, of Pt, moved 0.61 Å)", "another pair of endings ties with the first, in this ranking or in the potential's alone, so its values could have come first"], "bonding": "shortest distance across 2.11 Å (B–Ge, the film's atom first); contacts within 1.17 times their covalent radii and 0.7 Å of both atoms' shortest: B–Ge 3.3 per nm² at 2.11–2.33 Å, B–Pt 9.1 per nm² at 2.20–2.53 Å, B–Zr 11.5 per nm² at 2.52–2.85 Å, La–Pt 2.5 per nm² at 2.86–3.01 Å, La–Ge 2.5 per nm² at 3.39–3.44 Å", "structure": {"cell_A": [[0.0, 10.18, 0.0], [-11.932, 0.0, 0.0], [0.0, 0.0, 40.32]], "symbols": "Pt Ge Pt Zr Zr Ge Ge Zr Zr Pt Ge Pt Pt Ge Pt Zr Zr Ge Ge Zr Zr Pt Ge Pt Pt Ge Pt Zr Zr Ge Ge Zr Zr Pt Ge Pt Pt Ge Pt Zr Zr Ge Ge Zr Zr Pt Ge Pt Pt Ge Pt Zr Zr Ge Ge Zr Zr Pt Ge Pt Pt Ge Pt Zr Zr Ge Ge Zr Zr Pt Ge Pt Pt Ge Pt Zr Zr Ge Ge Zr Zr Pt Ge Pt Pt Ge Pt Zr Zr Ge Ge Zr Zr Pt Ge Pt Pt Ge Pt Zr Zr Ge Ge Zr Zr Pt Ge Pt B B B La B B B B B B La B B B B B B La B B B B B B La B B B B B B La B B B B B B La B B B B B B La B B B B B B La B B B B B B La B B B B B B La B B B B B B La B B B B B B La B B B B B B La B B B B B B La B B B B B B La B B B B B B La B B B B B B La B B B B B B La B B B B B B La B B B B B B La B B B", "substrate_atoms": 108, "positions_from_the_learned_potential_A": [[-6.97, 9.46, 7.56], [-4.98, 4.26, 7.25], [-6.97, 5.57, 7.88], [-4.97, 7.57, 8.06], [-6.97, 2.58, 8.27], [-4.98, 0.61, 8.1], [-6.96, 6.9, 9.96], [-4.97, 4.78, 10.05], [-6.96, 9.73, 10.18], [-4.97, 1.62, 10.53], [-6.96, 3.16, 11.04], [-4.97, 7.62, 11.27], [-6.96, 5.51, 12.11], [-4.97, 9.88, 12.3], [-6.96, 1.22, 12.73], [-4.97, 3.44, 13.14], [-6.96, 8.29, 13.41], [-4.97, 6.2, 13.52], [-6.96, 2.56, 14.87], [-4.97, 0.47, 14.98], [-6.96, 5.32, 15.25], [-4.97, 7.54, 15.66], [-6.95, 9.01, 16.07], [-4.96, 3.18, 16.3], [-6.79, 1.09, 17.09], [-5.02, 5.53, 17.38], [-6.99, 7.09, 17.82], [-4.92, 9.18, 18.22], [-6.98, 3.81, 18.3], [-4.98, 1.8, 18.69], [-7.0, 8.35, 20.06], [-5.5, 6.05, 20.18], [-6.36, 0.98, 21.3], [-4.82, 3.31, 20.76], [-7.34, 3.92, 20.93], [-4.77, 8.85, 21.06], [-2.99, 9.46, 7.56], [-1.0, 4.26, 7.25], [-2.99, 5.57, 7.88], [-1.0, 7.57, 8.06], [-2.99, 2.58, 8.27], [-1.0, 0.61, 8.1], [-2.98, 6.9, 9.96], [-0.99, 4.78, 10.05], [-2.99, 9.73, 10.18], [-0.99, 1.62, 10.53], [-2.98, 3.16, 11.04], [-0.99, 7.62, 11.27], [-2.98, 5.51, 12.11], [-0.99, 9.88, 12.3], [-2.98, 1.22, 12.73], [-0.99, 3.44, 13.14], [-2.98, 8.29, 13.41], [-0.99, 6.2, 13.52], [-2.98, 2.56, 14.87], [-0.99, 0.47, 14.98], [-2.98, 5.32, 15.25], [-0.99, 7.54, 15.66], [-2.98, 9.07, 16.1], [-1.0, 3.18, 16.31], [-2.98, 1.18, 17.17], [-0.95, 5.53, 17.38], [-2.98, 7.0, 17.67], [-1.04, 9.18, 18.22], [-2.98, 3.87, 18.32], [-0.98, 1.79, 18.69], [-2.98, 7.57, 20.03], [-0.46, 6.06, 20.19], [-2.98, 0.88, 20.35], [-1.14, 3.3, 20.75], [-2.97, 5.05, 20.74], [-1.19, 8.85, 21.07], [-10.95, 9.46, 7.56], [-8.95, 4.26, 7.25], [-10.94, 5.57, 7.88], [-8.95, 7.57, 8.06], [-10.94, 2.58, 8.27], [-8.96, 0.61, 8.1], [-10.94, 6.9, 9.96], [-8.95, 4.78, 10.05], [-10.94, 9.73, 10.18], [-8.95, 1.62, 10.53], [-10.94, 3.16, 11.04], [-8.95, 7.62, 11.27], [-10.93, 5.51, 12.11], [-8.95, 9.88, 12.3], [-10.94, 1.22, 12.73], [-8.95, 3.44, 13.14], [-10.94, 8.29, 13.41], [-8.95, 6.2, 13.52], [-10.94, 2.56, 14.87], [-8.95, 0.47, 14.98], [-10.94, 5.32, 15.25], [-8.95, 7.54, 15.66], [-10.95, 9.01, 16.07], [-8.95, 3.41, 16.11], [-11.1, 1.1, 17.08], [-8.95, 5.57, 17.45], [-10.9, 7.09, 17.82], [-8.95, 9.29, 18.18], [-10.91, 3.81, 18.3], [-8.94, 1.81, 18.03], [-10.9, 8.36, 20.05], [-8.95, 6.3, 20.19], [-11.53, 0.98, 21.3], [-8.95, 2.12, 20.43], [-10.55, 3.92, 20.93], [-8.95, 9.57, 20.98], [-2.17, 2.23, 33.07], [-11.93, 8.72, 33.07], [-9.76, 2.23, 33.07], [-8.96, 9.5, 32.67], [-0.87, 1.51, 32.36], [-0.0, 0.01, 32.36], [-11.06, 1.51, 32.36], [-11.06, 0.51, 30.88], [-0.0, 2.02, 30.88], [-0.88, 0.51, 30.88], [-8.95, 2.73, 30.32], [-9.84, 10.01, 29.91], [-8.95, 8.49, 29.92], [-8.06, 10.01, 29.92], [-8.08, 9.0, 28.46], [-8.95, 0.35, 28.47], [-9.82, 8.99, 28.46], [-0.0, 1.03, 28.0], [-6.85, 8.32, 27.51], [-8.95, 1.71, 27.53], [-11.05, 8.32, 27.5], [-2.11, 2.26, 26.07], [-0.02, 8.84, 26.08], [-9.84, 2.21, 26.11], [-8.94, 9.49, 25.62], [-0.9, 1.58, 25.12], [-0.05, 0.05, 25.13], [-11.08, 1.56, 25.16], [-11.06, 0.54, 23.72], [-11.9, 2.09, 23.69], [-0.93, 0.58, 23.67], [-8.95, 2.66, 23.42], [-9.81, 9.99, 22.95], [-8.95, 8.56, 22.96], [-8.1, 10.0, 22.95], [-8.14, 2.23, 33.07], [-5.96, 8.72, 33.07], [-3.79, 2.23, 33.07], [-3.0, 9.5, 32.67], [-6.84, 1.51, 32.36], [-5.97, 0.01, 32.36], [-5.1, 1.51, 32.36], [-5.09, 0.51, 30.88], [-5.97, 2.02, 30.88], [-6.84, 0.51, 30.88], [-2.98, 2.73, 30.32], [-3.87, 10.01, 29.91], [-2.99, 8.49, 29.92], [-2.1, 10.01, 29.92], [-2.12, 9.0, 28.46], [-2.98, 0.35, 28.47], [-3.85, 8.99, 28.46], [-5.97, 1.03, 28.0], [-0.9, 8.32, 27.5], [-2.98, 1.73, 27.49], [-5.07, 8.32, 27.5], [-8.06, 2.21, 26.11], [-5.96, 8.84, 26.08], [-3.87, 2.26, 26.07], [-2.98, 9.52, 25.38], [-6.83, 1.56, 25.16], [-5.92, 0.05, 25.13], [-5.07, 1.58, 25.12], [-5.04, 0.57, 23.67], [-6.01, 2.09, 23.69], [-6.84, 0.54, 23.72], [-2.98, 2.74, 23.26], [-3.86, 10.17, 22.58], [-2.98, 8.59, 22.53], [-2.11, 10.17, 22.58], [-5.15, 7.32, 33.07], [-2.98, 3.63, 33.07], [-0.81, 7.32, 33.07], [-0.01, 4.41, 32.67], [-3.85, 6.6, 32.36], [-2.98, 5.1, 32.36], [-2.11, 6.6, 32.36], [-2.11, 5.6, 30.88], [-2.98, 7.11, 30.88], [-3.86, 5.6, 30.88], [-11.93, 7.82, 30.32], [-0.89, 4.92, 29.91], [-0.0, 3.4, 29.92], [-11.05, 4.92, 29.92], [-11.07, 3.91, 28.46], [-0.0, 5.44, 28.47], [-0.87, 3.9, 28.46], [-2.98, 6.12, 28.0], [-9.84, 3.24, 27.52], [-0.02, 6.8, 27.5], [-2.1, 3.25, 27.5], [-5.08, 7.32, 26.05], [-2.99, 3.78, 26.06], [-0.89, 7.32, 26.05], [-0.03, 4.44, 25.44], [-3.88, 6.66, 25.02], [-2.98, 5.15, 25.05], [-2.09, 6.66, 25.02], [-2.11, 5.63, 23.57], [-2.98, 7.18, 23.56], [-3.86, 5.64, 23.57], [-11.77, 7.75, 23.35], [-0.89, 4.93, 22.57], [-0.01, 3.42, 22.66], [-11.09, 5.02, 22.64], [-11.12, 7.32, 33.07], [-8.95, 3.63, 33.07], [-6.78, 7.32, 33.07], [-5.98, 4.41, 32.67], [-9.82, 6.6, 32.36], [-8.95, 5.1, 32.36], [-8.08, 6.6, 32.36], [-8.08, 5.6, 30.88], [-8.95, 7.11, 30.88], [-9.83, 5.6, 30.88], [-5.96, 7.82, 30.32], [-6.86, 4.92, 29.91], [-5.97, 3.4, 29.92], [-5.08, 4.92, 29.92], [-5.1, 3.91, 28.46], [-5.97, 5.44, 28.47], [-6.83, 3.9, 28.46], [-8.95, 6.12, 28.0], [-3.87, 3.26, 27.5], [-5.95, 6.8, 27.5], [-8.06, 3.24, 27.52], [-11.04, 7.3, 26.09], [-8.95, 3.73, 26.1], [-6.86, 7.3, 26.09], [-5.92, 4.44, 25.45], [-9.83, 6.59, 25.14], [-8.95, 5.07, 25.1], [-8.08, 6.59, 25.14], [-8.05, 5.6, 23.66], [-8.95, 7.09, 23.68], [-9.85, 5.61, 23.66], [-6.13, 7.75, 23.35], [-6.81, 5.02, 22.64], [-5.96, 3.42, 22.66], [-5.08, 4.93, 22.58]], "relaxed_positions_A": [[-6.97, 9.46, 7.56], [-4.98, 4.26, 7.25], [-6.97, 5.57, 7.88], [-4.97, 7.57, 8.06], [-6.97, 2.58, 8.27], [-4.98, 0.61, 8.1], [-6.96, 6.9, 9.96], [-4.97, 4.78, 10.05], [-6.96, 9.73, 10.18], [-4.97, 1.62, 10.53], [-6.96, 3.16, 11.04], [-4.97, 7.62, 11.27], [-6.96, 5.51, 12.11], [-4.97, 9.88, 12.3], [-6.96, 1.22, 12.73], [-4.97, 3.44, 13.14], [-6.96, 8.29, 13.41], [-4.97, 6.2, 13.52], [-6.96, 2.56, 14.87], [-4.97, 0.47, 14.98], [-6.96, 5.32, 15.25], [-4.97, 7.54, 15.66], [-6.95, 9.02, 16.09], [-4.98, 3.19, 16.29], [-6.78, 1.07, 17.15], [-5.02, 5.51, 17.39], [-6.98, 7.08, 17.82], [-4.89, 9.19, 18.22], [-6.99, 3.79, 18.31], [-4.97, 1.79, 18.72], [-7.01, 8.32, 20.09], [-5.4, 6.1, 20.14], [-6.4, 1.05, 21.31], [-4.84, 3.3, 20.78], [-7.32, 4.03, 20.93], [-4.82, 8.92, 21.09], [-2.99, 9.46, 7.56], [-1.0, 4.26, 7.25], [-2.99, 5.57, 7.88], [-1.0, 7.57, 8.06], [-2.99, 2.58, 8.27], [-1.0, 0.61, 8.1], [-2.98, 6.9, 9.96], [-0.99, 4.78, 10.05], [-2.99, 9.73, 10.18], [-0.99, 1.62, 10.53], [-2.98, 3.16, 11.04], [-0.99, 7.62, 11.27], [-2.98, 5.51, 12.11], [-0.99, 9.88, 12.3], [-2.98, 1.22, 12.73], [-0.99, 3.44, 13.14], [-2.98, 8.29, 13.41], [-0.99, 6.2, 13.52], [-2.98, 2.56, 14.87], [-0.99, 0.47, 14.98], [-2.98, 5.32, 15.25], [-0.99, 7.54, 15.66], [-2.98, 9.06, 16.07], [-0.99, 3.19, 16.29], [-2.98, 1.14, 17.17], [-0.95, 5.51, 17.39], [-2.98, 6.94, 17.65], [-1.08, 9.19, 18.22], [-2.98, 3.84, 18.35], [-1.0, 1.79, 18.72], [-2.98, 7.79, 19.93], [-0.57, 6.1, 20.14], [-2.98, 0.84, 20.38], [-1.13, 3.3, 20.78], [-2.98, 5.03, 20.76], [-1.15, 8.92, 21.09], [-10.95, 9.46, 7.56], [-8.95, 4.26, 7.25], [-10.94, 5.57, 7.88], [-8.95, 7.57, 8.06], [-10.94, 2.58, 8.27], [-8.96, 0.61, 8.1], [-10.94, 6.9, 9.96], [-8.95, 4.78, 10.05], [-10.94, 9.73, 10.18], [-8.95, 1.62, 10.53], [-10.94, 3.16, 11.04], [-8.95, 7.62, 11.27], [-10.93, 5.51, 12.11], [-8.95, 9.88, 12.3], [-10.94, 1.22, 12.73], [-8.95, 3.44, 13.14], [-10.94, 8.29, 13.41], [-8.95, 6.2, 13.52], [-10.94, 2.56, 14.87], [-8.95, 0.47, 14.98], [-10.94, 5.32, 15.25], [-8.95, 7.54, 15.66], [-10.95, 9.02, 16.09], [-8.95, 3.38, 16.1], [-11.12, 1.07, 17.15], [-8.95, 5.56, 17.42], [-10.92, 7.08, 17.82], [-8.95, 9.28, 18.2], [-10.91, 3.79, 18.31], [-8.95, 1.81, 18.09], [-10.89, 8.32, 20.09], [-8.95, 6.3, 20.14], [-11.5, 1.05, 21.31], [-8.95, 2.2, 20.49], [-10.57, 4.03, 20.93], [-8.95, 9.61, 21.01], [-2.17, 2.27, 33.1], [-11.93, 8.76, 33.1], [-9.76, 2.27, 33.1], [-8.96, 9.54, 32.7], [-0.87, 1.55, 32.39], [0.0, 0.05, 32.39], [-11.06, 1.55, 32.39], [-11.06, 0.55, 30.91], [0.0, 2.06, 30.92], [-0.88, 0.55, 30.91], [-8.95, 2.77, 30.35], [-9.84, 10.06, 29.95], [-8.95, 8.53, 29.95], [-8.06, 10.06, 29.95], [-8.08, 9.04, 28.49], [-8.95, 0.39, 28.51], [-9.82, 9.03, 28.49], [-0.0, 1.07, 28.03], [-6.85, 8.37, 27.55], [-8.95, 1.76, 27.57], [-11.05, 8.37, 27.55], [-2.1, 2.28, 26.11], [-0.01, 8.89, 26.12], [-9.84, 2.26, 26.14], [-8.95, 9.57, 25.66], [-0.9, 1.62, 25.17], [-0.04, 0.08, 25.17], [-11.07, 1.61, 25.2], [-11.07, 0.6, 23.75], [-11.9, 2.15, 23.74], [-0.93, 0.6, 23.72], [-8.95, 2.77, 23.44], [-9.8, 10.07, 22.98], [-8.95, 8.61, 23.0], [-8.1, 10.07, 22.98], [-8.14, 2.27, 33.1], [-5.96, 8.76, 33.1], [-3.79, 2.27, 33.1], [-2.99, 9.54, 32.7], [-6.84, 1.55, 32.39], [-5.96, 0.05, 32.39], [-5.09, 1.55, 32.39], [-5.09, 0.55, 30.91], [-5.97, 2.06, 30.92], [-6.84, 0.55, 30.91], [-2.98, 2.77, 30.35], [-3.87, 10.06, 29.95], [-2.98, 8.53, 29.95], [-2.1, 10.06, 29.95], [-2.12, 9.04, 28.49], [-2.98, 0.39, 28.51], [-3.85, 9.03, 28.49], [-5.97, 1.07, 28.03], [-0.9, 8.36, 27.55], [-2.98, 1.76, 27.54], [-5.07, 8.36, 27.55], [-8.06, 2.26, 26.14], [-5.96, 8.89, 26.12], [-3.86, 2.29, 26.11], [-2.99, 9.57, 25.53], [-6.83, 1.61, 25.2], [-5.93, 0.08, 25.17], [-5.06, 1.62, 25.17], [-5.03, 0.6, 23.72], [-6.0, 2.15, 23.74], [-6.83, 0.6, 23.75], [-2.98, 2.8, 23.31], [-3.86, 10.19, 22.64], [-2.98, 8.63, 22.6], [-2.1, 10.19, 22.64], [-5.15, 7.36, 33.1], [-2.98, 3.67, 33.1], [-0.81, 7.36, 33.1], [-0.01, 4.45, 32.7], [-3.85, 6.64, 32.39], [-2.98, 5.14, 32.39], [-2.11, 6.64, 32.39], [-2.11, 5.64, 30.91], [-2.98, 7.15, 30.92], [-3.86, 5.64, 30.91], [-11.93, 7.86, 30.35], [-0.89, 4.97, 29.95], [-0.0, 3.44, 29.95], [-11.05, 4.97, 29.95], [-11.06, 3.95, 28.49], [-0.0, 5.48, 28.51], [-0.87, 3.94, 28.49], [-2.98, 6.16, 28.03], [-9.84, 3.28, 27.57], [-0.02, 6.84, 27.55], [-2.09, 3.3, 27.55], [-5.07, 7.36, 26.09], [-2.98, 3.83, 26.11], [-0.89, 7.36, 26.09], [-0.03, 4.45, 25.57], [-3.88, 6.71, 25.09], [-2.98, 5.19, 25.12], [-2.09, 6.71, 25.09], [-2.1, 5.69, 23.63], [-2.98, 7.25, 23.63], [-3.87, 5.69, 23.63], [-11.75, 7.85, 23.39], [-0.89, 4.98, 22.65], [-0.02, 3.48, 22.73], [-11.08, 5.05, 22.71], [-11.12, 7.36, 33.1], [-8.94, 3.67, 33.1], [-6.77, 7.36, 33.1], [-5.98, 4.45, 32.7], [-9.82, 6.64, 32.39], [-8.95, 5.14, 32.39], [-8.08, 6.64, 32.39], [-8.07, 5.64, 30.91], [-8.95, 7.15, 30.92], [-9.83, 5.64, 30.91], [-5.96, 7.86, 30.35], [-6.85, 4.97, 29.95], [-5.97, 3.44, 29.95], [-5.08, 4.97, 29.95], [-5.1, 3.95, 28.49], [-5.97, 5.48, 28.51], [-6.83, 3.94, 28.49], [-8.95, 6.16, 28.03], [-3.87, 3.3, 27.55], [-5.95, 6.84, 27.55], [-8.06, 3.28, 27.57], [-11.04, 7.35, 26.12], [-8.95, 3.78, 26.14], [-6.85, 7.35, 26.12], [-5.95, 4.45, 25.57], [-9.83, 6.65, 25.19], [-8.95, 5.13, 25.16], [-8.07, 6.65, 25.19], [-8.04, 5.66, 23.72], [-8.95, 7.15, 23.73], [-9.86, 5.66, 23.72], [-6.15, 7.85, 23.39], [-6.82, 5.05, 22.71], [-5.94, 3.48, 22.73], [-5.07, 4.98, 22.66]], "largest_force_eV_per_A": 0.082}, "notes_on_the_results": {"warnings": ["Alone, the slab of ZrPtGe has rearranged, moving an atom of Pt by 1.5 Å. Its bare levels are that slab's, and the work is measured against it."]}, "run_times": ["structure search with the learned potential PET-MAD and D3 (248 atoms): 727 s on 16 vCPUs (AMD EPYC).", "r²SCAN+rVV10 relaxation of a slab in our DFT code, 7 runs (108 to 248 atoms): 151 to 2,036 s each on 16 vCPUs (AMD EPYC, Intel Xeon).", "r²SCAN+rVV10 single point of a slab in our DFT code, 3 runs (248 atoms): 350 to 559 s each on 60 vCPUs (AMD EPYC, Intel Xeon).", "r²SCAN+rVV10 single point of a slab in our DFT code, 4 runs (108 to 140 atoms): 129 to 398 s each on 16 vCPUs (Intel Xeon)."]}